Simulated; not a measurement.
{"formula": "C10H16N2O7", "space_group": "P1", "property": "point defect", "of": {"defect": "Cl on O's site", "site": ["O", "1a", 0.5659, 0.1646, 0.9163]}, "method": {"name": "r²SCAN+rVV10 supercell at one k-point, searched from several starting structures in PBEsol, corrected for its size, and set against HSE06's band edges", "program": "VASP 6.6.1, with our DFT code for the band edges and the permittivity, and pydefect 0.10.1 for the correction"}, "notes": ["Only the nearest neighbours are listed, so longer bonds may be left out.", "The remaining notes are on the crystal's structure and ground state.", "The gap in r²SCAN+rVV10 is typically 20 to 30% too narrow, by our tests."], "caution": "Some of these results are doubtful; see the notes after them.", "structure": {"cell": {"a": 7.121, "b": 9.781, "c": 10.53, "alpha": 117.76, "beta": 105.8, "gamma": 91.56}, "sites": [["C", "1a", 0, 0, 0], ["C", "1a", 0.0159, 0.8305, 0.9288], ["C", "1a", 0.0581, 0.7562, 0.0138], ["C", "1a", 0.0772, 0.5965, 0.9465], ["C", "1a", 0.0929, 0.0966, 0.6962], ["C", "1a", 0.1094, 0.0901, 0.5514], ["C", "1a", 0.2425, 0.3869, 0.3427], ["C", "1a", 0.3213, 0.0815, 0.5442], ["C", "1a", 0.4543, 0.375, 0.3407], ["C", "1a", 0.5173, 0.7413, 0.8248], ["C", "1a", 0.5323, 0.5092, 0.3223], ["C", "1a", 0.5361, 0.8186, 0.9799], ["C", "1a", 0.5779, 0.5099, 0.838], ["C", "1a", 0.5749, 0.741, 0.0622], ["C", "1a", 0.5966, 0.5819, 0.9882], ["C", "1a", 0.5931, 0.8211, 0.2261], ["C", "1a", 0.7423, 0.502, 0.3132], ["C", "1a", 0.879, 0.0999, 0.6952], ["C", "1a", 0.9891, 0.7441, 0.7718], ["C", "1a", 1.0081, 0.5901, 0.7091], ["H", "1a", 0.0155, -0.019, 0.4539], ["H", "1a", 0.0652, 0.404, 0.7414], ["H", "1a", 0.0209, 0.0503, 0.1205], ["H", "1a", 0.0459, 0.6808, 0.3565], ["H", "1a", 0.0776, 0.8169, 0.134], ["H", "1a", 0.1199, 0.4035, 0.9687], ["H", "1a", 0.127, 0.5789, 0.136], ["H", "1a", 0.1332, 0.2622, 0.5088], ["H", "1a", 0.1104, 0.0678, 0.9865], ["H", "1a", 0.1321, -0.0119, 0.6944], ["H", "1a", 0.2542, 0.7736, 0.3999], ["H", "1a", 0.3481, 0.208, 0.8574], ["H", "1a", 0.4352, 0.4955, 0.2146], ["H", "1a", 0.4512, 0.2646, 0.2403], ["H", "1a", 0.4717, 0.7511, 0.6291], ["H", "1a", 0.4826, 0.9278, 0.7897], ["H", "1a", 0.4656, 0.7736, 0.2419], ["H", "1a", 0.5291, 0.529, 0.6467], ["H", "1a", 0.5196, 0.9407, 0.0323], ["H", "1a", 0.5315, 0.2951, 0.4818], ["H", "1a", 0.5947, 0.3893, 0.7734], ["H", "1a", 0.6002, 0.9476, 0.2741], ["H", "1a", 0.6048, 0.984, 0.5823], ["H", "1a", 0.6304, 0.5171, 0.0489], ["H", "1a", 0.631, 0.2381, 0.0248], ["H", "1a", 0.666, 0.7144, 0.4807], ["H", "1a", 0.6528, 0.1822, 0.8651], ["H", "1a", 0.7247, 0.7992, 0.2912], ["H", "1a", 0.8552, 0.0167, 0.9452], ["H", "1a", 0.9533, 0.7968, 0.6999], ["H", "1a", 0.9789, 0.372, 0.2165], ["H", "1a", 0.9918, 0.5168, 0.5908], ["O", "1a", 0.0448, 0.2229, 0.5457], ["O", "1a", 0.1214, 0.3598, 0.2119], ["O", "1a", 0.1302, 0.722, 0.3175], ["O", "1a", 0.1968, 0.4202, 0.4559], ["O", "1a", 0.2141, 0.2314, 0.8262], ["O", "1a", 0.3911, 0.1662, 0.5035], ["O", "1a", 0.4067, 0.9844, 0.5772], ["O", "1a", 0.5313, 0.6558, 0.4442], ["O", "1a", 0.5659, 0.1646, 0.9163], ["O", "1a", 0.5796, 0.3855, 0.4749], ["O", "1a", 0.7561, 0.972, 0.5874], ["O", "1a", 0.7681, 0.3782, 0.2075], ["O", "1a", 0.8315, 0.214, 0.7888], ["O", "1a", 0.8702, 0.621, 0.4085], ["N", "1a", 0.0517, 0.5199, 0.7955], ["N", "1a", 0.1205, 0.5208, 0.0244], ["N", "1a", 0.4796, 0.8103, 0.7398], ["N", "1a", 0.5388, 0.5887, 0.7597]], "relaxed_in": "r²SCAN+rVV10", "starting_structure": "a measured one from the Crystallography Open Database"}, "values": {"stable_charges": null, "transition_levels": null, "formation_energy_with_fermi_level_at_valence_band_top_eV": null, "formation_energy_with_fermi_level_in_mid_gap_eV": null}, "ground_state": {"method": "r²SCAN+rVV10", "program": "our DFT code", "energy_above_hull_meV_per_atom": 149, "magnetic_order": "none"}, "notes_on_the_results": {"notes": ["Charges from +1 to −1 were calculated, in a supercell of 140 atoms whose images lie 10.5 Å apart. There, at one mean-value k-point, away from Γ, VASP relaxed 15 defect structures with PBEsol, and then, with r²SCAN+rVV10, the best at each charge that the defect held. A relaxation stops, often at its first step in the second functional, once it is predicted to gain under 4 meV more in the first or 8 meV in the second, and that gain is counted. One that runs out of steps may have up to 50 meV left. The size correction (after Kumagai and Oba) uses a static permittivity of 3.9 to 4.3 by axis. Of three sites it is on the one that is lowest at a charge of +1, by 0.72 and 1.10 eV in PBEsol. Its other charges were started only there, and on another site its levels may differ. Of the 14 sites that O has, only three were calculated.", "The band edges are HSE06's, by our DFT code, 4.1 eV apart. Aligned by the mean electrostatic potential, HSE06's valence-band top lies 0.41 eV below r²SCAN+rVV10's, and its conduction-band bottom 0.41 eV above r²SCAN+rVV10's, whose gap is 3.33 eV with the supercell's settings. Unless it is said below, a deep level stays put while those edges move, so its depth changes by that edge's shift.", "The defect's levels aren't settled, since at a charge of −1 a run didn't finish or didn't settle.", "The study goes on without counting those runs of the defect, so none of the numbers below is settled. As the Fermi level rises through the gap, the defect's charge goes from +1 to −1. (+1/−1) lies 2.37 eV above the valence-band top and 1.77 eV below the conduction-band bottom. It takes more than one electron at once (negative U), and there the charge 0 lies 0.46 eV higher with its electron self-trapped (and its self-interaction taken out). A missing state could only deepen the donor level.", "At a charge of +1, it has 3 H at 1.85 to 2.13 Å, where O had 3 H at 0.98 to 1.65 Å, and lies 0.5 Å off the site, and one H atom has moved 1.1 Å away from the defect's site. At a charge of −1, it has 2 H at 1.89 to 2.23 Å, where O had 4 H at 0.98 to 2.03 Å (of which 2 H are now 2.61 to 3.29 Å away), and lies 1.5 Å off the site, and 2 H atoms have moved 1.0 to 1.3 Å off their sites.", "Formation energy, not settled: 1.83 eV with the Fermi level in mid-gap (−0.24 eV at the valence-band top and 0.36 eV at the conduction-band bottom), with chemical potentials, counted from the elements at 0 K, of −2.15 eV for Cl and −2.39 eV for O, in equilibrium with elemental C, solid H₂O from the Materials Project, solid (NH₄)₂CO₃·H₂O from OQMD, solid NH₄Cl from the Materials Project and solid (NH₄)₄(CO₃)(HCO₃)₂·H₂O from the Materials Project. By these energies the crystal can't form from H₂, N₂ and O₂ at 1000 K and 1 bar (−0.71 eV for H, −1.03 eV for N and −1.10 eV for O), so, of the growths that its competing phases allow, the one that needs the least of those gases is taken, whether or not it is the best. Where the energy is below zero, the defect would form until it had moved the Fermi level. These energies put the crystal 149 meV per atom above its competing phases of other formulas, so it is taken as level with them, which narrows the chemical potentials' range or fixes them.", "At a charge of 0 the defect can capture a hole from the valence-band top, which frees 2.83 eV. Its luminescence isn't settled, since its levels aren't, so these numbers are only for information. The atoms then move, by 2.5 amu^½ Å in mass-weighted distance, and give 0.51 eV to phonons, so the emission peaks at 2.31 eV. Of that relaxation, 0.21 eV is the correction for the cell's size, mostly for the ions' polarisation beyond it. The motion and its forces are only those within the cell. By the forces that set off that motion, the phonons' mean energy is 147 meV, and so the Huang–Rhys factor is 3.5. That makes the band 0.65 eV wide at half its height in the cold, and 0.65 eV at 300 K. The two states' parabolas cross 2.6 eV up, which is the classical barrier to capture without light. Any error in HSE06's gap passes into these energies. This capture is at the level (+1/0), 2.83 eV above the valence-band top and 1.31 eV below the conduction-band bottom. That isn't among the levels above, since the state at a charge of 0 misses being stable by 0.46 eV where it comes nearest. In that state the electron traps itself. 27% of its orbital is on one C, with 35% in all on two more C and 19% on one N nearby. The first C's 3 bonds to C, of 1.38 to 1.49 Å, change by between −0.02 and +0.05 Å. Farther out, one O at 5.78 Å moves most, by 0.30 Å.", "At a charge of −1 at least one starting structure didn't settle, or rearranged the whole cell, and is left out."], "on_the_method": {"known_error": "Twenty donors' levels were 0.15 eV from measured ones on average, but the seven deeper than 0.1 eV were 0.4 off and the worst 1.4; formation energies were 0.5 eV off for Schottky and Frenkel pairs, nearly all in halides, and a like calculation of neutral oxygen vacancies was 0.8 eV off."}}, "run_times": {"this_property": ["Our DFT code, r²SCAN single point, 2 runs (70 atoms): 18 s (24 k-points) and 50 s (80 k-points) on 16 vCPUs (AMD EPYC).", "Our DFT code, r²SCAN single point with band energies, 2 runs (70 atoms, 24 k-points): 24 s (bands at 15 k-points) and 52 s (bands at 76 k-points) on 16 vCPUs (AMD EPYC).", "Our DFT code, HSE06 single point with band energies (70 atoms, 12 k-points, bands at 2 k-points): 5.4 min on 32 vCPUs (Intel Xeon).", "Our DFT code, r²SCAN single point with band energies (70 atoms, 36 k-points, bands at 4 k-points): 46 s on 16 vCPUs (Intel Xeon).", "Our DFT code, r²SCAN DFPT Γ-point phonons, permittivity and Born charges with their ground state (70 atoms, 24 k-points, further k-points of its own for the field's response): 13 min on 16 vCPUs (Intel Xeon).", "pydefect, finite-size charge corrections, 22 runs: 2 to 8 s each on 4 vCPUs, summing to 68 s.", "Its runs, timed or not, include those on the perfect crystal, and any on an element, but not those behind its hull of competing phases."]}}